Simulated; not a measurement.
{"formula": "Y8Si3AsTe4", "space_group": "R-3m", "property": "Bader charges", "method": {"name": "r²SCAN+rVV10, with Bader's analysis of the density", "program": "our DFT code", "known_error": "In our tests on over 100 crystals, our DFT code's and VASP's mean charges of an element differed by 0.01 e in the median, and by about 0.3 e at most, in perchlorates, where our DFT code's match a calculation with all the electrons."}, "notes": ["A Bader charge is not an oxidation state: in a salt it's usually smaller, and in an alloy it also counts how the atoms share the space.", "Our own script averages the atoms' charges, and gives any maximum of the density on a bond between two like atoms of a non-metal or metalloid to those atoms.", "Electrons between the atoms, as in an electride, count as an atom's unless the density has a maximum there.", "The values leave out spin–orbit coupling."], "values": {"mean_charges_e": {"Y": 1.74, "Si": -2.13, "As": -1.91, "Te": -1.4}, "mean_basin_volumes_Å3": {"Y": 16.5, "Si": 35.3, "As": 34.5, "Te": 40.4}}, "structure": {"cell": {"a": 8.427, "c": 21.16}, "sites": [["Y", "6c", 0, 0, 0.2399], ["Y", "18h", 0.1648, 0.8352, 0.0939], ["Si", "9d", 0.5, 0, 0.5], ["As", "3b", 0, 0, 0.5], ["Te", "3a", 0, 0, 0], ["Te", "9e", 0.5, 0, 0]], "relaxed_in": "r²SCAN+rVV10", "starting_structure": "a calculated one from the Alexandria database"}, "ground_state": {"method": "r²SCAN+rVV10", "program": "our DFT code", "energy_above_hull_meV_per_atom": 0, "magnetic_order": "none"}, "run_times": {"this_property": ["Our DFT code, r²SCAN+rVV10 single point with Bader charges (16 atoms, 8×8×8 k-mesh): 24 s on 16 vCPUs (AMD EPYC)."]}}